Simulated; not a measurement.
{"material": "amorphous Hf₀.₈Ba₀.₂O₁.₈ on InP", "family": "amorphous insulators on silicon, germanium and other cubic channels", "design": {"channel": "InP", "host": "Hf", "guest": "Ba", "share": 0.2, "nitrogen": 0}, "what": "band alignment of amorphous Hf₀.₈Ba₀.₂O₁.₈ and InP(001), as the mean of 10 stacks", "method": "A stack is periodic, with two abrupt interfaces on InP(001), and has no native oxide, interlayer, hydrogen or fixed charge. Both of the channel's faces end in In. The insulator has just enough extra anions to take the electrons of the faces' cut bonds. The insulator was melted and quenched between the faces by the learned potential PET-MAD, with every mass set to 25 u, under restraints that keep the channel whole, its back bonds free of anions, the anions apart and the film unpolarised. Then r²SCAN relaxed it for up to about eight steps at one k-point, with the channel's inner planes held, and lined up the two sides by the potentials at their atoms. The insulator's edges are medians over 6 cells of the glass alone, which PET-MAD quenched and r²SCAN relaxed. They are from PBE0 with 1/ε∞ of exact exchange, in one snapshot of PET-MAD's zero-point and 300 K vibrations. The channel's edges are HSE06's at r²SCAN's lattice, with the valence edge raised as spin–orbit coupling raises r²SCAN's. The code is our DFT code, but for the channel's lattice and spin–orbit shift and the glass's ε∞, which are VASP's. The optical permittivity is from r²SCAN in VASP.", "check_against_measurements": {"summary": "This method failed its check, against internal photoemission from one group on 12 channels and photoemission from seven groups on silicon. Between channels, a change in the insulator's conduction edge over the channel's valence edge was 0.68 eV off (root mean square), where 0.5 was allowed and predicting no change gives 0.70. A change of insulator was 0.69 eV off for electrons, against 0.64, and 0.87 for holes, against 0.92. Without silica, both were about twice as far off as predicting no change. Against internal photoemission, the conduction edges of insulators other than silica lay 0.5 eV too low on silicon, on average, and 0.5 eV too high on germanium. Barriers for holes were 0.7 eV too high on average, and Al₂O₃'s and HfO₂'s on silicon 0.9 to 2.3 eV too high. Nine of the alloy channels weren't compared, SiGe among them. The channel's gap, which the barrier for electrons subtracts, is unchecked, as are the density, the permittivity and the bonds.", "properties": {}}, "caveats": ["The potential feels no long-range field, and it sets where the ions near the interface end up, and so the interface's dipole. Melting eight pairs again in r²SCAN moved their mean barriers by up to 0.7 eV, and the standard errors leave that out.", "A stack has a gap if r²SCAN gives it over 0.3 eV at its one k-point. The others are averaged in, and the mean is unsound if they are the majority.", "By our own rule, a cell is partly crystallised if its cations' strongest Bragg peak is over half a perfect crystal's. Glassy ones have 0.15 to 0.4 of it, and some lie between.", "The hybrid's gaps of these glasses can miss those of real films by about 2 eV either way. Silica's is 9.9 eV against a measured 8.9 (Afanas'ev and Stesmans, 2000)."], "percent_of_stacks_with_a_gap": 100.0, "channel_gap_ev": 1.329, "values": {"electron_barrier_ev": 2.68, "hole_barrier_ev": 2.147, "insulator_gap_ev": 6.157, "density_g_cm3": 7.847, "optical_permittivity": 3.742}, "standard_errors_of_sampling": {"electron_barrier_ev": 0.121, "hole_barrier_ev": 0.092, "insulator_gap_ev": 0.092, "density_g_cm3": 0.06, "optical_permittivity": 0.031}, "standard_deviation_between_stacks_ev": 0.259, "with_the_glass_edges_from": {"r2scan": {"electron_barrier_ev": 2.026, "hole_barrier_ev": 1.064}, "hse06": {"electron_barrier_ev": 2.352, "hole_barrier_ev": 1.771}, "dielectric_dependent_pbe0_at_rest": {"electron_barrier_ev": 2.766, "hole_barrier_ev": 2.259}}, "partly_crystallised_but_counted_with_the_rest": {"stacks": "0 of 10", "cells_of_the_glass": "0 of 6"}, "definitions": "The barrier for holes is the channel's valence edge less the insulator's, and that for electrons is the insulator's conduction edge less the channel's. By our own rule, the glass's valence edge passes over one filled level for every 20 anions, which in oxides usually puts it 0.2 to 0.7 eV under the highest, and with nitrogen can put it further. Its conduction edge passes over up to as many empty levels that are spread over fewer than ten atoms.", "run_times": ["r²SCAN and HSE06 on the channel's crystal in our DFT code (8 atoms): 28 s on 16 vCPUs (AMD EPYC).", "melt, quench and vibrations of the glass with PET-MAD, 6 runs (98 atoms): 853 to 956 s each on 4 vCPUs (Intel Xeon).", "r²SCAN relaxation of the glass in our DFT code, 6 runs (98 atoms): 169 to 1,075 s each on 16 vCPUs (AMD EPYC, Intel Xeon).", "levels of the glass in our DFT code, once with HSE06 and twice with dielectric-dependent PBE0, 6 runs (98 atoms): 490 to 875 s each on 16 vCPUs (AMD EPYC, Intel Xeon).", "melt and quench of the insulator on the channel with PET-MAD, 10 runs (240 atoms): 676 to 1,256 s each on 16 vCPUs (AMD EPYC, Intel Xeon).", "r²SCAN relaxation of the stack in our DFT code, 10 runs (240 atoms): 362 to 948 s each on 16 vCPUs (AMD EPYC, Intel Xeon)."]}